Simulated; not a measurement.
{"formula": "PdCu4Ga4", "space_group": "I4/mmm", "property": "electric field gradients and quadrupole couplings", "method": {"name": "r²SCAN", "program": "our DFT code", "known_error": "In our tests on 74 crystals, 83 quadrupole couplings of various elements lay typically 10% from the measured ones, and within 25% four times in five, though small ones can be far off."}, "notes": ["The gradients are for atoms at rest. Vzz is the tensor's principal value of largest size. A coupling is the size of eQVzz/h, for the isotope's tabulated quadrupole moment Q (Stone, IAEA, INDC(NDS)-0833, 2021).", "The gradient at Pd is what is left of large parts that cancel. In our repeats of gradients over 0.3 × 10²¹ V/m² that passed our other checks, our DFT code's and VASP's sizes differed by over a quarter at 3 of 36 sites of Pd and 12 of 55 of Pt."], "caution": "Some of these results are doubtful; see the notes after them.", "values": {"sites": {"Pd": {"Vzz_1e21_V_per_m2": -3.37, "asymmetry": 0.0, "isotope": "105Pd", "quadrupole_coupling_size_MHz": 53.7, "highest_NQR_line_MHz": 16.1}, "Cu": {"Vzz_1e21_V_per_m2": 2.13, "asymmetry": 0.83, "Vzz_axis": "at right angles to c", "isotope": "63Cu", "quadrupole_coupling_size_MHz": 11.3, "highest_NQR_line_MHz": 6.28}, "Ga": {"Vzz_1e21_V_per_m2": 1.49, "asymmetry": 0.94, "isotope": "69Ga", "quadrupole_coupling_size_MHz": 6.14, "highest_NQR_line_MHz": 3.5}}}, "structure": {"cell": {"a": 8.023, "c": 3.772}, "sites": [["Pd", "2a", 0, 0, 0], ["Cu", "8h", 0.3282, 0.3282, 0], ["Ga", "8i", 0.3205, 0, 0]], "relaxed_in": "r²SCAN", "starting_structure": "a calculated one from the Alexandria database"}, "ground_state": {"method": "r²SCAN", "program": "our DFT code", "energy_above_hull_meV_per_atom": 108, "magnetic_order": "none"}, "notes_on_the_results": {"notes": ["By Löwdin's projections, Cu's d orbitals hold 9.74 electrons, and dxy + dx²−y² − (dxz + dyz)/2 − dz² is +0.02, with z along the axis of Vzz. These counts move charge from anions to cations, so they compare only between sites with like neighbours, and to about 0.03 electron. A positive imbalance makes Vzz more positive, but uneven p orbitals, which aren't counted, often outweigh it.", "At Pd and Ga, a coarser mesh of k-points may change the gradient by up to a quarter, or by 0.04 × 10²¹ V/m² where it is small.", "Where the asymmetry is near 1, Vzz's sign and axis say little."]}, "run_times": {"this_property": ["Our DFT code, r²SCAN single point with electric field gradients (9 atoms, 3,000 k-points): 10 s on 16 vCPUs (AMD EPYC).", "Our DFT code, r²SCAN single point with electric field gradients (9 atoms, 1,536 k-points): 23 s on 4 vCPUs (AMD EPYC).", "Our DFT code, r²SCAN single point (9 atoms, 1,029 k-points): 24 s on 4 vCPUs (AMD EPYC).", "Together these used 5.8 vCPU-minutes."]}}